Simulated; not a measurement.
{"material": "YIr₂ on 6H-SiC(0001)", "family": "contacts to silicon carbide", "design": {"semiconductor": "6H-SiC", "face": "(0001)", "contact": "YIr2"}, "name": "YIr₂ on 6H-SiC(0001)", "semiconductor": "6H-SiC", "semiconductor_face": "(0001)", "contact": "YIr2", "contact_structure": "relaxed from COD 2310885", "contact_space_group": "Fd-3m", "spin": "none, so any magnetic order is left out", "terminating_element": null, "segregated_element": null, "method": "Periodic cells of alternating semiconductor and contact, each with two interfaces and its own orientation of the contact, which takes the strain. The learned potential PET-MAD chose each cell's endings and arrangement. Our DFT code then relaxed all but the semiconductor's middle in r²SCAN (PAW, 480 eV). A barrier joins r²SCAN's Fermi level to the bulk's HSE06 band edges through the electrostatic potential in that middle, with spin–orbit coupling in the valence edge. It is the named face's, and the interface energy is the mean of that face's and the opposite one's. The interface energy is against the bulk semiconductor and the strained contact, whose strain energy is the learned potential's, at the chemical potentials given, which are in the middle of any range that is left free, and against the pure element for any added atoms. That with no reservoir has each cell at the potentials that favour it least, of those that the two crystals allow. A relaxation has settled once its forces are under 0.12 eV/Å and the next step promises under 0.03 eV, or once they are under 0.35 eV/Å and two steps have gained under 0.03 eV.", "check_against_measurements": {"summary": "This method failed its comparison with measurements on such contacts. Against 8 published barriers of cleanly laid or reacted contacts on bare 6H-SiC, it was 0.39 eV off (root mean square), and 0.18 eV too high on average. Seven more, on oxygen-covered 3C-SiC, were 0.71 eV too low. Over all 15, the difference between two contacts was 0.51 eV off, which is worse than the 0.41 eV of predicting none, and had the right sign in only 12 of 23 pairs that differ by 0.2 eV or more. Most compounds, and interface energies, are unchecked. The calculated gaps are 0.11 to 0.14 eV under the measured ones in Hara's thesis (Kyoto University). So these values are this method's, and aren't known to be a real contact's.", "properties": {}}, "notes": ["with one cell, the barrier is that of the arrangement found, and another search could give a different one", "on this polar face the barrier is rough, as the potential's slope in the semiconductor's middle is followed in a straight line to the face", "every interface is clean and at 0 K; the search lets the outer 3 to 4 Å of each crystal mix, which for a reactive metal can take up most or all of the contact, as that may be only 11 Å thick", "the search is short and can miss the lowest arrangement, and the barriers have no image lowering or band bending", "the k-mesh is shifted to leave out the zone's centre, so states at a band's very edge aren't sampled; a negative barrier means that the Fermi level lies in the band, and its size is rough", "VASP supplied the band edges' small steps from the k-mesh to the true extrema, and the spin–orbit shift", "the search could add or remove outer atoms, so the element that meets the contact needn't be the one that usually ends this face"], "electron_barrier_eV": 0.1, "hole_barrier_eV": 2.81, "hse06_band_gap_eV": 2.91, "interface_energy_J_per_m2": 1.39, "interface_energy_with_no_reservoir_J_per_m2": 1.84, "values_are": "means over the cells", "cells_without_a_result": 0, "barrier_standard_error_eV": 0.27, "barrier_standard_error_is": "from the 0.27 eV by which such a contact's cells usually scatter", "chemical_potentials_against_the_elements_eV": {"Si": -0.36, "C": -0.36, "Y": -1.33, "Ir": -0.66}, "cells": [{"contact_face": "(111)", "contact_strains_percent": [-0.0, -0.0], "area_angstrom2": 24.6, "formula": "C24Ir13Si26Y6", "electron_barrier_eV": 0.1, "hole_barrier_eV": 2.81, "interface_energy_J_per_m2": 1.39, "rough_electron_barrier_at_the_opposite_face_eV": 1.83, "k_mesh": [6, 6, 1], "largest_force_eV_per_angstrom": 0.071, "relaxation_settled": true, "thickest_mixed_layer_angstrom": 0.0, "contact_atoms": 19, "contact_atoms_over_3.6_angstrom_from_the_semiconductors": 12, "structure_from_the_learned_potential": {"lattice_angstrom": [[0.0, 5.329, 0.0], [-4.615, -2.664, 0.0], [-1.54, 0.883, 34.776]], "species": ["Y", "Ir", "Ir", "Ir", "Y", "Si", "Si", "C", "C", "C", "Si", "Si", "Si", "C", "C", "C", "Si", "Si", "Si", "C", "C", "C", "Si", "Si", "Si", "C", "C", "C", "Si", "Si", "Si", "C", "C", "C", "Si", "Si", "Si", "C", "C", "C", "Si", "Si", "Si", "C", "C", "C", "Si", "Si", "Si", "C", "C", "C", "Si", "Si", "Si", "Ir", "Ir", "Y", "Ir", "Ir", "Ir", "Y", "Ir", "Y", "Ir", "Ir", "Ir", "Y", "Ir"], "cartesian_positions_angstrom": [[-3.076, 1.779, -13.319], [-0.765, 0.449, -11.567], [-3.088, -0.891, -11.539], [-0.766, 3.097, -11.533], [-3.079, 1.774, -10.198], [-0.006, 1.763, -9.774], [-1.536, -0.879, -9.761], [-4.617, -0.89, -7.898], [-1.54, -0.888, -7.884], [-3.078, 1.776, -7.81], [-3.077, 0.028, -7.239], [-1.566, 2.65, -7.238], [-4.592, 2.648, -7.237], [-3.079, -0.011, -5.346], [-0.011, 0.006, -5.344], [-1.529, 2.669, -5.345], [-0.001, 1.776, -4.713], [-1.539, 4.441, -4.714], [-3.077, 1.776, -4.728], [0.0, 1.776, -2.831], [-1.538, 4.441, -2.831], [-3.077, 1.776, -2.831], [-1.538, 0.888, -2.204], [-3.077, -1.776, -2.204], [0.0, 3.553, -2.204], [-1.538, 0.888, -0.317], [-3.077, -1.776, -0.317], [0.0, 3.553, -0.317], [-3.077, 0.0, 0.314], [0.0, 0.0, 0.314], [-1.538, 2.664, 0.314], [-3.077, 0.0, 2.206], [0.0, 0.0, 2.206], [-1.538, 2.664, 2.206], [-1.538, 0.888, 2.831], [-3.077, -1.776, 2.831], [0.0, 3.553, 2.831], [-1.538, 0.888, 4.728], [-3.078, -1.775, 4.728], [0.001, 3.554, 4.728], [-0.002, 1.778, 5.342], [-1.538, 4.438, 5.342], [-3.074, 1.778, 5.342], [-1.538, 4.437, 7.248], [-0.005, 1.78, 7.248], [-3.072, 1.78, 7.248], [-4.615, 2.666, 7.844], [-3.077, 0.002, 7.846], [-1.539, 2.666, 7.882], [-4.616, 2.667, 9.728], [-3.077, 0.003, 9.728], [-1.539, 2.667, 9.846], [-4.599, -0.899, 10.391], [-3.095, 1.771, 10.391], [-1.536, -0.865, 10.393], [-3.082, 0.001, 12.063], [-4.609, 2.661, 12.076], [-1.54, 2.668, 12.805], [-3.857, -1.317, 14.394], [-3.833, 1.339, 14.388], [-1.549, -0.013, 14.399], [-1.537, 2.67, 16.043], [-4.612, 2.669, 16.582], [-3.074, 0.005, 17.148], [-3.072, 2.668, 18.783], [-0.766, 3.999, 18.786], [-0.772, 1.335, 18.784], [-3.079, 0.001, 20.401], [-1.541, 2.667, 20.982]]}, "structure_relaxed_in_r2scan": {"lattice_angstrom": [[0.0, 5.329, 0.0], [-4.615, -2.664, 0.0], [-1.612, 0.747, 34.762]], "species": ["Y", "Ir", "Ir", "Ir", "Y", "Si", "Si", "C", "C", "C", "Si", "Si", "Si", "C", "C", "C", "Si", "Si", "Si", "C", "C", "C", "Si", "Si", "Si", "C", "C", "C", "Si", "Si", "Si", "C", "C", "C", "Si", "Si", "Si", "C", "C", "C", "Si", "Si", "Si", "C", "C", "C", "Si", "Si", "Si", "C", "C", "C", "Si", "Si", "Si", "Ir", "Ir", "Y", "Ir", "Ir", "Ir", "Y", "Ir", "Y", "Ir", "Ir", "Ir", "Y", "Ir"], "cartesian_positions_angstrom": [[-3.057, 1.817, -13.351], [-0.786, 0.425, -11.84], [-3.112, -0.91, -11.471], [-0.767, 3.072, -11.468], [-3.09, 1.757, -10.189], [-0.1, 1.603, -9.752], [-1.481, -0.786, -9.764], [-4.615, -0.892, -7.878], [-1.537, -0.888, -7.877], [-3.079, 1.775, -7.816], [-3.077, 0.023, -7.252], [-1.561, 2.651, -7.252], [-4.594, 2.649, -7.235], [-3.077, -0.01, -5.344], [-0.007, 0.003, -5.336], [-1.529, 2.67, -5.344], [0.001, 1.777, -4.723], [-1.539, 4.44, -4.723], [-3.075, 1.775, -4.734], [0.0, 1.776, -2.831], [-1.538, 4.441, -2.831], [-3.077, 1.776, -2.831], [-1.538, 0.888, -2.204], [-3.077, -1.776, -2.204], [0.0, 3.553, -2.204], [-1.538, 0.888, -0.317], [-3.077, -1.776, -0.317], [0.0, 3.553, -0.317], [-3.077, 0.0, 0.314], [0.0, 0.0, 0.314], [-1.538, 2.664, 0.314], [-3.077, 0.0, 2.206], [0.0, 0.0, 2.206], [-1.538, 2.664, 2.206], [-1.538, 0.888, 2.831], [-3.077, -1.776, 2.831], [0.0, 3.553, 2.831], [-1.538, 0.888, 4.728], [-3.077, -1.774, 4.728], [0.002, 3.554, 4.727], [-0.003, 1.778, 5.346], [-1.537, 4.439, 5.347], [-3.074, 1.78, 5.346], [-1.536, 4.438, 7.245], [-0.004, 1.779, 7.244], [-3.073, 1.783, 7.245], [-4.614, 2.667, 7.857], [-3.076, 0.003, 7.85], [-1.537, 2.667, 7.894], [-4.615, 2.669, 9.734], [-3.076, 0.004, 9.708], [-1.539, 2.668, 9.83], [-4.597, -0.893, 10.393], [-3.092, 1.768, 10.395], [-1.54, -0.864, 10.395], [-3.081, -0.004, 12.015], [-4.611, 2.658, 12.058], [-1.533, 2.676, 12.775], [-3.811, -1.3, 14.388], [-3.84, 1.334, 14.391], [-1.555, 0.053, 14.41], [-1.528, 2.684, 16.03], [-4.6, 2.681, 16.537], [-3.071, 0.008, 17.145], [-3.066, 2.65, 18.709], [-0.767, 4.0, 18.726], [-0.785, 1.333, 18.707], [-3.104, -0.052, 20.387], [-1.537, 2.656, 20.897]]}}], "notes_on_the_results": {"notes": ["the search could add or remove atoms at the chemical potentials given, as if from a reservoir, and the interface energy includes what that gained; had the two crystals been their only source, with pure elements left over, the same cells would give 1.84 J/m², or less if those elements reacted in turn"]}, "run_times": ["structure search with the learned potential PET-MAD (69 atoms): 450 s on 16 vCPUs (AMD EPYC).", "r²SCAN relaxation in our DFT code (69 atoms): 117 s on 16 vCPUs (Intel Xeon).", "r²SCAN single point in our DFT code (69 atoms): 198 s on 16 vCPUs (Intel Xeon)."]}